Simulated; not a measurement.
{"formula": "C10H11N3O3", "space_group": "P-1", "property": "Bader charges", "method": {"name": "r²SCAN+rVV10, with Bader's analysis of the density", "program": "our DFT code", "known_error": "In our tests on over 100 crystals, our DFT code's and VASP's mean charges of an element differed by 0.01 e in the median, and by about 0.3 e at most, in perchlorates, where our DFT code's match a calculation with all the electrons."}, "notes": ["Sites are numbered by element in the order of the structure's list, and are given only where an element's atoms differ by 0.05 e or more.", "A Bader charge is not an oxidation state: in a salt it's usually smaller, and in an alloy it also counts how the atoms share the space.", "Our own script averages the atoms' charges, and gives any maximum of the density on a bond between two like atoms of a non-metal or metalloid to those atoms.", "The remaining notes are on the crystal's structure and ground state.", "In a crystal of molecules, the gap in r²SCAN+rVV10 was typically 35 to 45% narrower than by G₀W₀ in our tests."], "values": {"mean_charges_e": {"C": 0.36, "H": 0.07, "O": -0.72, "N": -0.75}, "charges_of_unlike_sites_e": {"C1": 0.25, "C2": 0.47, "C3": 0.39, "C4": 1.08, "C5": 0.03, "C6": 0.48, "C7": 0.0, "C8": 0.01, "C9": 0.36, "C10": 0.53, "H1": 0.07, "H2": 0.02, "H3": 0.15, "H4": 0.08, "H5": 0.15, "H6": 0.03, "H7": 0.04, "H8": 0.07, "H9": 0.1, "H10": 0.01, "H11": 0.09, "O1": -0.5, "O2": -0.52, "O3": -1.14, "N1": 0.34, "N2": -1.25, "N3": -1.33}, "mean_basin_volumes_Å3": {"C": 9.1, "H": 6.1, "O": 16.2, "N": 11.6}}, "structure": {"cell": {"a": 5.003, "b": 7.976, "c": 12.633, "alpha": 90.52, "beta": 97.65, "gamma": 104.51}, "sites": [["C", "2i", 0.0103, 0.2836, 0.0637], ["C", "2i", 0.0576, 0.431, 0.2648], ["C", "2i", 0.1749, 0.7067, 0.7764], ["C", "2i", 0.1982, 0.6277, 0.6121], ["C", "2i", 0.2061, 0.7832, 0.8776], ["C", "2i", 0.2006, 0.1965, 0.5912], ["C", "2i", 0.242, 0.4199, 0.1017], ["C", "2i", 0.2673, 0.4957, 0.2022], ["C", "2i", 0.4193, 0.1182, 0.309], ["C", "2i", 0.5017, 0.0529, 0.6862], ["H", "2i", 0.0242, 0.1741, 0.5277], ["H", "2i", 0.1335, 0.2247, 0.6671], ["H", "2i", 0.2768, 0.628, 0.5363], ["H", "2i", 0.2673, 0.1164, 0.2383], ["H", "2i", 0.3808, 0.8886, 0.91], ["H", "2i", 0.4191, 0.0791, 0.7593], ["H", "2i", 0.3116, 0.8422, 0.3197], ["H", "2i", 0.3291, 0.1409, 0.3801], ["H", "2i", 0.4033, 0.4635, 0.0525], ["H", "2i", 0.3644, 0.3091, 0.574], ["H", "2i", 0.4479, 0.5995, 0.2316], ["O", "2i", 0.1907, 0.2644, 0.9064], ["O", "2i", 0.2012, 0.9155, 0.0748], ["O", "2i", 0.2974, 0.0441, 0.5963], ["N", "2i", 0.0007, 0.7937, 0.0416], ["N", "2i", 0.037, 0.4772, 0.3675], ["N", "2i", 0.336, 0.7391, 0.6949]], "relaxed_in": "r²SCAN+rVV10", "starting_structure": "a measured one from the Crystallography Open Database"}, "ground_state": {"method": "r²SCAN+rVV10", "program": "our DFT code", "energy_above_hull_meV_per_atom": 336, "magnetic_order": "none"}, "notes_on_the_results": {"notes": ["The remaining notes are on the crystal's structure and ground state.", "Its volume ends 8% smaller than in the measured structure from which it began. The calculation leaves out thermal and zero-point expansion."]}, "run_times": {"this_property": ["Our DFT code, r²SCAN+rVV10 single point with Bader charges (54 atoms, 100 k-points): 50 s on 16 vCPUs (Intel Xeon)."]}}